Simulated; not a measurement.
{"formula": "SbSBr", "space_group": "Pnma", "property": "electric field gradients and quadrupole couplings", "method": {"name": "r²SCAN+rVV10", "program": "dft", "known_error": "In our tests on 74 crystals, 83 quadrupole couplings of various elements lay typically 10% from the measured ones, and within 25% four times in five, though small ones can be far off."}, "notes": ["The gradients are for atoms at rest. Vzz is the tensor's principal value of largest size. A coupling is the size of eQVzz/h, for the isotope's tabulated quadrupole moment Q (Stone, IAEA, INDC(NDS)-0833, 2021).", "Spin–orbit coupling is left out, which can move the gradients at and beside Sb. In our tests it moved some heavy elements' by next to nothing, and Bi's in Bi₂Se₃ by over half.", "The remaining notes are on the crystal's structure and ground state.", "The gap in r²SCAN+rVV10 is typically 20 to 30% too narrow, by our tests."], "caution": "Some of these results are doubtful; see the notes after them.", "structure": {"cell": {"a": 8.332, "b": 3.948, "c": 9.774}, "sites": [["Sb", "4c", 0.1199, 0.25, 0.1331], ["S", "4c", 0.339, 0.25, 0.4531], ["Br", "4c", 0.013, 0.25, 0.6762]], "relaxed_in": "r²SCAN+rVV10", "starting_structure": "a calculated one from the Materials Project"}, "values": {"sites": {"Sb": {"Vzz_1e21_V_per_m2": -22.3, "asymmetry": 0.16, "isotope": "121Sb", "quadrupole_coupling_size_MHz": 292, "highest_NQR_line_MHz": 87.3}, "S": {"Vzz_1e21_V_per_m2": 6.18, "asymmetry": 0.96, "isotope": "33S", "quadrupole_coupling_size_MHz": 10.4, "highest_NQR_line_MHz": 5.93}, "Br": {"Vzz_1e21_V_per_m2": -20.9, "asymmetry": 0.4, "Vzz_axis": "at 87° to its shortest bond (to Sb)", "isotope": "79Br", "quadrupole_coupling_size_MHz": 156, "highest_NQR_line_MHz": 80.1}}}, "ground_state": {"method": "r²SCAN+rVV10", "program": "dft", "energy_above_hull_meV_per_atom": 0, "magnetic_order": "none"}, "notes_on_the_results": {"notes": ["By Löwdin's projections, Br's p orbital along the axis of Vzz holds 1.93 electrons, and the two across it 1.73 each on average. These counts move charge from anions to cations, so they compare only between sites with like neighbours, and to about 0.03 electron. In our tests such counts followed large changes of a gradient, but not always those of about 10%.", "Where the asymmetry is near 1, Vzz's sign and axis say little.", "The remaining notes are on the crystal's structure and ground state.", "The crystal's relaxation began in space group Pna2_1 with 12 atoms in the primitive cell, and ended within 0.03 Å of the higher symmetry of space group Pnma."]}, "run_times": {"this_property": ["r²SCAN+rVV10 single point with electric field gradients (12 atoms, 126 k-points): 26 s on 4 vCPUs (AMD EPYC).", "r²SCAN+rVV10 single point (12 atoms, 126 k-points): 29 s on 4 vCPUs (AMD EPYC).", "Together these used 3.7 vCPU-minutes."]}}